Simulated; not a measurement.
{"formula": "ZrNiAuAl", "space_group": "P-6m2", "property": "plasma frequency and Fermi velocity", "method": {"name": "r²SCAN", "program": "The DFT code and BoltzTraP2 26.3.1", "known_error": "In our tests on 28 metals, its plasma frequencies missed the measured ones by 13% in the median and were mostly too high, most of all in the magnets Fe and FeSn, at 1.7 and 2.6 times the measured."}, "notes": ["BoltzTraP2 interpolated the bands from 150 irreducible k-points. The sums over the Fermi surface are at 300 K, without spin–orbit coupling. The plasma frequency is Drude's, unscreened. All electrons are taken to have one mean free path λ, which isn't calculated. Correlations that make electrons heavier are left out."], "structure": {"cell": {"a": 4.255, "c": 8.385}, "sites": [["Zr", "1a", 0, 0, 0], ["Zr", "1d", "1/3", "2/3", 0.5], ["Ni", "2g", 0, 0, 0.3354], ["Au", "2h", "1/3", "2/3", 0.1689], ["Al", "2i", "2/3", "1/3", 0.288]], "relaxed_in": "r²SCAN", "starting_structure": "a calculated one from the Open Quantum Materials Database"}, "values": {"plasma_frequency_eV": 3.01, "rms_fermi_velocity_1e5_m_per_s": 3.22, "resistivity_times_mean_free_path_1e-16_ohm_m2": 20.0, "lowest_plasma_frequency_eV": 1.83, "highest_plasma_frequency_eV": 3.45, "resistivity_times_mean_free_path_along_best_axis_1e-16_ohm_m2": 16.1, "resistivity_times_mean_free_path_along_worst_axis_1e-16_ohm_m2": 38.9}, "ground_state": {"method": "r²SCAN", "program": "dft", "energy_above_hull_meV_per_atom": 43, "magnetic_order": "none"}, "notes_on_the_results": {"notes": ["The plasma frequency is 3.45 eV in the ab plane and 1.83 along c, with a root mean square of 3.01. On their own k-mesh, these sums have 0.55 states per eV and atom at the Fermi level.", "The resistivity times λ is 16.1 × 10⁻¹⁶ Ω m² in the ab plane and 38.9 along c, with a harmonic mean of 20.0."]}, "run_times": {"this_property": ["r²SCAN single point with band energies, 2 runs (8 atoms, 405 k-points): 25 s (bands at 64 k-points) and 45 s (bands at 150 k-points) on 4 vCPUs (Intel Xeon).", "r²SCAN single point with band energies (8 atoms, 405 k-points, bands at 320 k-points): 28 s on 16 vCPUs (Intel Xeon).", "BoltzTraP2, band interpolation and Boltzmann transport, 2 runs (8 atoms, 6 bands): 3 s (64 irreducible k-points) and 3 s (150 irreducible k-points) on 4 vCPUs (Intel Xeon).", "Together these used 13 vCPU-minutes."]}}